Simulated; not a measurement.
{"formula": "Na2AgPaCl8", "space_group": "P2/m", "property": "spin–orbit splittings at the band edges", "method": {"name": "r²SCAN with spin–orbit coupling", "program": "dft", "known_error": "In our tests on 11 semiconductors with no atom heavier than tellurium, r²SCAN's split-off energies were typically 5% under the measured ones (in Carrier and Wei, arXiv:cond-mat/0403409), while its gaps are usually too narrow, and its spin splittings have had only one test against measurement (Sakano et al., arXiv:1205.3005)."}, "notes": ["The bands, and so the gap, were made self-consistent with spin–orbit coupling, with no atom moved.", "The crystal has an inversion, which with time reversal keeps every level twofold, so no band's spins are split.", "Coordinates of k are in the reciprocal axes of the conventional cell.", "The remaining notes are on the crystal's structure and ground state.", "Few compounds of Pa have been made, so a missing competing phase is likelier than usual.", "Where empty 5f levels set the gap, that in r²SCAN+rVV10 can be far narrower than a hybrid functional's, and we haven't tested it against measurement.", "With spin–orbit coupling a gap in r²SCAN+rVV10 is usually too narrow, so it needn't be nearer the real one than the gap without."], "structure": {"cell": {"a": 6.055, "b": 8.529, "c": 6.389, "beta": 94.02}, "sites": [["Na", "2i", 0, 0.2229, 0], ["Ag", "1g", 0.5, 0, 0.5], ["Pa", "1h", 0.5, 0.5, 0.5], ["Cl", "2m", 0.2429, 0, 0.193], ["Cl", "2n", 0.2394, 0.5, 0.1638], ["Cl", "4o", 0.2658, 0.288, 0.6563]], "relaxed_in": "r²SCAN+rVV10", "starting_structure": "a calculated one from the Alexandria database"}, "values": {"r²SCAN_gap_without_the_coupling_eV": 0.75, "r²SCAN_gap_with_the_coupling_eV": 0.58, "valence_top_at": "zone-boundary point k = (0.5, 0.5, 0)", "conduction_bottom_at": "Γ", "valence_spin_splitting_meV": 0, "valence_spin_splitting_coefficient_α_eV_Å": 0, "conduction_spin_splitting_meV": 0, "conduction_spin_splitting_coefficient_α_eV_Å": 0}, "ground_state": {"method": "r²SCAN+rVV10", "program": "dft", "energy_above_hull_meV_per_atom": 60, "magnetic_order": "none"}, "notes_on_the_results": {"notes": ["Without the coupling, neither edge is a threefold level that lies clear of the other bands, so no split-off energy is given."]}, "run_times": {"this_property": ["r²SCAN single point, 2 runs (12 atoms): 17 s (36 k-points) and 34 s (108 k-points) on 4 vCPUs (Intel Xeon).", "r²SCAN single point with band energies, 2 runs (12 atoms, 72 k-points): 10 s (bands at 53 k-points) and 13 s (bands at 144 k-points) on 16 vCPUs (Intel Xeon).", "r²SCAN single point with band energies (12 atoms, 72 k-points, bands at 20 k-points): 30 s on 4 vCPUs (Intel Xeon).", "r²SCAN+SOC single point with band energies (12 atoms, 48 k-points, with a search for the band edges over many further k-points): 20 s on 16 vCPUs (Intel Xeon).", "Together these used 17 vCPU-minutes."]}}